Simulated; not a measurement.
{"formula": "Mg5Pd2", "space_group": "P6_3/mmc", "property": "surface energy and work function", "of": {"face": "(1 0 -1 0)", "terminations": ["2 Mg, with Mg at 0.60 Å beneath it as cut", "Mg, with 2 Pd at 0.32 Å beneath it as cut"]}, "method": {"name": "r²SCAN on a slab", "program": "dft", "known_error": "In our r²SCAN tests, work functions were 0.2 eV too low on average and up to 0.7 (37 faces of 16 crystals), and five elements' mean surface energies within 21% of measurement; compounds' are untested."}, "notes": ["The surface stress is rough: in our test on one face of a metal, it went from 0.8 to 1.9 N/m with the mesh and the thickness.", "The cut breaks 25.6 Mg–Mg (2.94 to 3.14 Å), 22.7 Mg–Pd (2.74 to 3.11 Å) and 5.7 Pd–Pd (3.19 Å) bonds per nm², for the two new faces together.", "The slab's two sides differ, so its energy and stress are their means, and any pair of numbers is in the order of the terminations.", "The slab is bare and stoichiometric. A learned potential (PET-OMat) chose its cut and starting positions, from which r²SCAN relaxed it, with its middle held. A reconstruction may have been missed, and no other thickness was tried."], "caution": "The crystal's structure or ground state is in some doubt; see the notes after the results.", "values": {"mean_surface_energy_J_per_m2": 1.0, "work_function_eV": [3.42, 3.85], "mean_tensile_surface_stress_averaged_over_directions_N_per_m": 1.1, "outer_atoms_move_out_from_slab_middle_A": [{"Mg": 0.06}, {"Mg": -0.3}]}, "structure": {"cell": {"a": 8.667, "c": 8.125}, "sites": [["Mg", "2a", 0, 0, 0], ["Mg", "6h", 0.5403, 0.0806, 0.25], ["Mg", "12k", 0.1931, 0.3862, 0.0627], ["Pd", "2c", "1/3", "2/3", 0.25], ["Pd", "6h", 0.8772, 0.7544, 0.25]], "relaxed_in": "r²SCAN", "starting_structure": "a measured one from the Crystallography Open Database", "slab": {"atoms": 56, "thickness_A": 15.0, "surface_cell": {"a": 8.12, "b": 8.67, "gamma": 90.0}}}, "ground_state": {"method": "r²SCAN", "program": "dft", "energy_above_hull_meV_per_atom": 0, "magnetic_order": "none"}, "notes_on_the_results": {"notes": ["Another cut of this face gives 0.99 J/m².", "The remaining notes are on the crystal's structure and ground state.", "Learned potentials relaxed some other structures of this formula and put them higher, and DFT didn't calculate them, so one may still be lower."]}, "run_times": {"this_property": ["The learned potential PET-OMat, first guess at the structure, which DFT may not use (28 atoms): 9 s on 4 vCPUs (Intel Xeon).", "The learned potential PET-OMat, screening and relaxations of candidate slabs, 4 runs: from 92 s (at most 162 atoms, 3 faces) to 4.2 min (at most 112 atoms, 10 faces) on 16 vCPUs, summing to 11 min.", "r²SCAN relaxation in a fixed cell, 6 runs (cell with vacuum, 4 steps): from 43 s (56 atoms, 25 k-points) to 4.2 min (112 atoms, 12 k-points) on 16 vCPUs (AMD EPYC), summing to 12 min.", "r²SCAN single point, 11 runs: from 14 s (28 atoms, 392 k-points) to 3.7 min (112 atoms, 20 k-points, cell with vacuum) on 16 vCPUs (AMD EPYC), summing to 18 min.", "Together these used 11 vCPU-hours.", "These runs were for 6 cuts of its faces together."]}}